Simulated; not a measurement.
{"formula": "Tl2NpI2Br4", "space_group": "C2/m", "property": "magnetic ordering temperature, exchange couplings and magnons", "method": {"name": "r²SCAN+U (U = 1 eV on Np) fit to collinear orders' energies, with a classical Monte Carlo", "program": "The DFT code and UppASD 6.0.2", "known_error": "Our tests had too few crystals with such spins to give its error."}, "notes": ["These values belong to the calculated collinear order, which may well not be the real one, and another order would have others.", "The couplings are from the energies of collinear orders, with the relaxed crystal held. 14 runs were made, in cells of up to 36 atoms. The k-meshes have 9 to 18 points.", "The Curie–Weiss temperature is much rougher than an ordering temperature, and can have the wrong sign where couplings compete.", "With the same couplings, quantum spins S would have mean-field and Curie–Weiss temperatures (S + 1)/S times as large as these classical ones.", "With a U the couplings and magnons may still be too strong. Classical spins order too low, which can hide that in the temperature.", "The remaining notes are on the crystal's structure and ground state.", "The ground state's moments on neptunium are the spins alone, without the orbital moments that spin–orbit coupling brings. The real moments on neptunium, and their order, may be quite different, or they may vanish.", "r²SCAN+U can choose the wrong magnetic order, or give one to a crystal that really has none."], "caution": "Some of these results are doubtful; see the notes after them.", "structure": {"cell": {"a": 13.924, "b": 7.678, "c": 7.963, "beta": 124.44}, "sites": [["Tl", "4i", 0.2445, 0, 0.7884], ["Np", "2a", 0, 0, 0], ["I", "4i", 0.2525, 0, 0.3492], ["Br", "8j", 0.0504, 0.2508, 0.8108]], "relaxed_in": "r²SCAN+U (U = 1 eV on Np)", "starting_structure": "a calculated one from the Alexandria database"}, "values": {"curie_temperature_K": null}, "ground_state": {"method": "r²SCAN+U", "program": "dft", "energy_above_hull_meV_per_atom": 40, "magnetic_order": "ferromagnetic", "kind_of_order_is_decided_in_this_method": false}, "notes_on_the_results": {"notes": ["Because of the f moments of Np, none of the figures below is given as a value.", "They are fitted to E = −Σ J e·e over pairs of unit vectors, so a positive J favours parallel spins. There are 4 couplings, out to 8.0 Å, which take in those of longer bonds. Of the couplings, 1 is too small to tell from none, and taken as none. The fit misses the energies by 0.00 meV per spin, where those energies span 0.07 meV per spin. The spins are Np 3.0 μB, by the orders' net moments. Spin–orbit coupling is left out, and the functional describes the f moments of Np badly, so what follows may be far from the truth.", "The chief couplings in meV, each with the first atom's number of such neighbours: Np–Np −0.02 (2 at 7.68 Å), +0.01 (2 at 7.95 Å), 0.00 (4 at 7.95 Å).", "All of one atom's couplings add up to: Np −0.03 meV.", "Cooled in UppASD, the model ends in a spiral or canted state, 0.04 meV per spin below this order. In that state the Np–Np pairs at 7.68 Å that are parallel in this order have a mean cosine of −0.99, and the Np–Np pairs at 7.95 Å that are parallel in this order have a mean cosine of +0.29.", "In a classical Monte Carlo (UppASD) the cooled state orders at 0.12 K, against 0.24 K in mean field. That state isn't the collinear order that was calculated. In one direction the order has next to no stiffness, so the Monte Carlo's figure depends much on the shape of the sample that was simulated, and isn't given as a value. The Curie–Weiss temperature is −0.11 K for these classical spins.", "The remaining notes are on the crystal's structure and ground state.", "The magnetic order is undecided, since the lowest states are too close to rank with confidence. The spins lie 7.7 Å or more apart and hardly couple, so they would be paramagnetic at all but the lowest temperatures.", "The gap depends on the order: in r²SCAN+U and on the same k-points, another state, with opposed spins and no net moment, has a gap that is 0.07 eV wider."]}, "run_times": {"this_property": ["r²SCAN+U single point, 8 runs (spin-polarised): from 43 s (18 atoms, 18 k-points) to 3.4 min (36 atoms, 12 k-points) on 16 vCPUs (Intel Xeon), summing to 14 min.", "r²SCAN+U single point, 6 runs (18 atoms, spin-polarised): from 2.0 min to 3.3 min (both of those: 15 k-points) on 4 vCPUs (Intel Xeon), summing to 16 min.", "UppASD, classical Heisenberg Monte Carlo temperature scan with the model's ground state (1 spin and 4 couplings per cell, supercells of some thousands of spins): 29 s on 16 vCPUs (AMD EPYC).", "Together these used 4.9 vCPU-hours."]}}